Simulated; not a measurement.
{"formula": "V8Mo", "space_group": "I4/mmm", "property": "magnetic ground state among collinear orders", "method": {"name": "r²SCAN", "program": "dft", "known_error": "On metals of V to Ni other than oxides and halides in our tests, it told rightly whether a magnet has a net moment or is an antiferromagnet in 82 of 96, made strong magnets' net moments 14% too large on average, and gave moments to 13 of 22 that have no magnetic order. Its competing phases and elements may have used any of our builds. Put on one zero, their energies agreed within 0.13 meV per atom in nine of ten, but about one magnetic run in fifty ended in another state."}, "notes": ["The moments are spins alone, and a site's is that within a sphere whose radius is about 0.4 of its atom's shortest bond.", "A label such as V1 counts that element's sites, in the structure's order.", "Plain r²SCAN's moments in the antiferromagnetic metals that we tested were about right where the measured ones are large, but 1 to 2 μB too high where those are about 2 μB or less. Plain r²SCAN also gives moments, small or large, to many metals that have no magnetic order."], "caution": "Some of these results are doubtful; see the notes after them.", "values": {"magnetic_order": "antiferromagnetic", "kind_of_order_is_decided_in_this_method": false, "net_moment_μB_per_formula_unit": 0.0, "site_moments_μB": {"V1": [0.42, -0.42, 0.09, -0.09], "V2": [0.79, -0.79, 0.73, -0.73, 0.27, -0.27]}, "list_of_orders": [{"order": "the ground state's order (spins opposed in half of the V2–V2 pairs at 2.55 Å)", "energy_meV_per_magnetic_atom": -2.4}, {"order": "no moments", "energy_meV_per_magnetic_atom": 0}]}, "structure": {"cell": {"a": 9.03, "c": 3.006}, "sites": [["V", "8h", 0.3322, 0.3322, 0], ["V", "8i", 0.3365, 0, 0], ["Mo", "2a", 0, 0, 0]], "relaxed_in": "r²SCAN", "starting_structure": "a calculated one from the Alexandria database"}, "ground_state": {"method": "r²SCAN", "program": "dft", "energy_above_hull_meV_per_atom": 14}, "notes_on_the_results": {"notes": ["By their coarse meshes of k-points, the list's energies can be several meV off.", "The magnetic order is undecided, since the lowest states are too close to rank with confidence. The values are for one of them. Spins are opposed in half of the V2–V2 pairs at 2.57 Å and in half of the V1–V2 pairs at 2.62 Å. DFT often gives a metal weak moments that the real one lacks, so this one's may not be real.", "This is the lowest state found from 33 collinear starts. The list's distances and energies, per magnetic atom, are from rougher runs with fewer k-points, on the structure relaxed from parallel spins. With the two compared states relaxed and with the full k-points, this state lies 3.5 meV per magnetic atom below the state without moments. The atoms that count as magnetic here are 5/8 of the V.", "In its magnetic order, a distortion strains the crystal by up to 1.0% and shifts atoms by up to 0.01 Å, which is averaged out in the structure that is given."]}}